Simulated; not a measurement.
{"formula": "Hf2Sb2S7", "space_group": "Imm2", "property": "orbital make-up of the electronic states", "method": {"name": "r²SCAN+rVV10, with Löwdin's projections of the states", "program": "our DFT code", "known_error": "In our tests on 61 crystals, our DFT code and VASP agreed within 0.05 eV on a centre and 1 point on a share nine times in ten, but another choice of orbitals often changes a share by 10 to 60% of itself, and typically moves a centre by 0.1 eV, or by 0.3 for an early metal's d and 0.7 for a metal's p."}, "notes": ["Our DFT code projects the states on free atoms' orbitals, made orthogonal by Löwdin's method, and our own script averages over energy, so counts and shares are approximate.", "A shell's centre is the mean energy of the middle 80% of its filled states, over all its element's atoms, and its marks are the means around their 10% and 90% points. Its count includes its share of the bonds, so a formally empty shell has one too.", "Energies are from the valence-band top, and states are counted down to −17 eV. A shell may have gaps between its marks, so its centre is a mean and needn't be a level. Weight in a distant band can pull a mark far out, and the centre too.", "The shares of the highest filled and the lowest empty state are means over any states that are degenerate with them. Those within 0.3 eV can differ, since a flatter band nearby can outweigh that state.", "The rest of the states lies in shells that aren't named, such as most elements' outer s, or in no orbital, as between the atoms. Most metals' empty p shells aren't projected on, so their neighbours' counts and shares take in part of that weight.", "These states are calculated without spin–orbit coupling, which would split Hf 5d and Sb 5p.", "The remaining notes are on the crystal's structure and ground state.", "The gap in r²SCAN+rVV10 is typically 20 to 30% too narrow, by our tests."], "caution": "The crystal's structure or ground state is in some doubt; see the notes after the results.", "values": {"filled_shells": {"Hf 5d": {"electrons_per_atom": 2.7, "centre_eV": null, "lower_mark_eV": null, "upper_mark_eV": -1.1}, "Sb 5s": {"electrons_per_atom": 1.8, "centre_eV": -8.25, "lower_mark_eV": -13.8, "upper_mark_eV": -2.3}, "Sb 5p": {"electrons_per_atom": 2.4, "centre_eV": null, "lower_mark_eV": null, "upper_mark_eV": -1.0}, "S 3p": {"electrons_per_atom": 4.6, "centre_eV": -2.54, "lower_mark_eV": -5.3, "upper_mark_eV": -0.7}}, "shares_within_0.3_eV_of_the_valence_band_top_percent": {"S 3p": 81, "Sb 5p": 7, "Hf 5d": 5, "Sb 5s": 4, "the rest": 4}, "shares_within_0.3_eV_of_the_conduction_band_bottom_percent": {"Hf 5d": 63, "S 3p": 14, "Sb 5p": 12, "Sb 5s": 1, "the rest": 10}, "shares_of_the_highest_filled_state_percent": {"S 3p": 83, "Hf 5d": 6, "Sb 5p": 4, "Sb 5s": 3, "the rest": 4}, "shares_of_the_lowest_empty_state_percent": {"Hf 5d": 65, "Sb 5p": 15, "S 3p": 9, "Sb 5s": 1, "the rest": 10}}, "structure": {"cell": {"a": 3.657, "b": 13.549, "c": 11.287}, "sites": [["Hf", "2a", 0, 0, 0], ["Hf", "2b", 0, 0.5, 0.2073], ["Sb", "4d", 0, 0.2152, 0.4946], ["S", "2a", 0, 0, 0.5453], ["S", "4d", 0, 0.1114, 0.8259], ["S", "4d", 0, 0.3078, 0.1411], ["S", "4d", 0, 0.3897, 0.5859]], "relaxed_in": "r²SCAN+rVV10", "starting_structure": "a calculated one from the Alexandria database"}, "ground_state": {"method": "r²SCAN+rVV10", "program": "our DFT code", "energy_above_hull_meV_per_atom": 116, "magnetic_order": "none"}, "notes_on_the_results": {"notes": ["Part of Hf 5d lies far down, among the s bands, which pull its lower mark down to −11.6 eV, and can pull its centre too, which comes out at −3.59 eV, so neither is given as a value.", "Part of Sb 5p lies far down, among the s bands, which pull its lower mark down to −11.6 eV, and can pull its centre too, which comes out at −3.93 eV, so neither is given as a value.", "The remaining notes are on the crystal's structure and ground state.", "The crystal's relaxation moved far from the starting structure."]}, "run_times": {"this_property": ["Our DFT code, r²SCAN+rVV10 single point with density of states (11 atoms, 7×7×7 k-mesh, 16×16×16 k-mesh for the density of states): 2.3 min on 16 vCPUs (AMD EPYC)."]}}